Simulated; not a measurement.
{"formula": "Ba2Pt4Ga3Si", "space_group": "P-4m2", "property": "relaxed structure and formation energy", "method": {"name": "r²SCAN", "program": "our DFT code", "known_error": "On alloys and other crystals with few anions or none in our tests, it missed measured formation enthalpies by 0.05 eV per atom and volumes by 1.5% on average. Its competing phases and elements may have used any of our builds. Put on one zero, their energies agreed within 0.13 meV per atom in nine of ten, but about one magnetic run in fifty ended in another state."}, "notes": ["A learned potential took the relaxation's first steps, and DFT finished it. No distortion of lower symmetry was looked for, except any that an order of spins or orbitals brings, so the crystal may be unstable against one.", "The values with spin–orbit coupling rest on a further run, with no atom moved. All the others leave it out. In our tests on six compounds, our DFT code and VASP differed by 0.01 eV per atom on average in the coupling's effect on the formation energy.", "The hull is built from a list of measured and predicted phases of these elements, in the same method. Most of those were relaxed by a learned potential and then loosely by DFT, which in a few left the potential's cell as it was.", "In our tests the cohesive energies of 22 transition metals missed by 0.4 eV per atom on average, and a compound carries its elements' errors in proportion.", "The states at the Fermi level are averaged over about 0.1 eV.", "A label such as Pt1 counts that element's sites, in the structure's order.", "The formation energy is relative to bcc Ba, fcc Pt, α-Ga and diamond Si.", "Our list of phases has no other structure of this formula, so none was compared."], "caution": "Some of these results are doubtful; see the notes after them.", "values": {"formation_energy_eV_per_atom": -0.864, "energy_above_hull_meV_per_atom": 86, "cohesive_energy_eV_per_atom": 4.86, "band_gap_eV": 0.0, "states_at_fermi_level_per_eV_per_atom": 0.54, "unenhanced_sommerfeld_coefficient_mJ_per_K2_per_mol_of_atoms": 1.27, "density_g_per_cm3": 10.38, "volume_Å3_per_atom": 20.68, "magnetic_order": "none", "formation_energy_with_spin_orbit_eV_per_atom": -0.838, "band_gap_with_spin_orbit_eV": 0.0, "states_at_fermi_level_with_spin_orbit_per_eV_per_atom": 0.56, "dimensions_of_bonding": 3, "is_polar": false, "nearest_neighbours_Å": {"Pt–Ga": 2.53, "Pt–Si": 2.53, "Ba–Pt": 3.4}, "neighbours": {"Ba": "8 Pt (4 at 3.40 and 4 at 3.47 Å), 6 Ga (2 at 3.41 and 4 at 3.44 Å) and 2 Si at 3.41 Å", "Pt1 and Pt2": "4 Ga at 2.57 Å, 4 Pt at 3.18 Å and 4 Ba at 3.40 Å", "Pt3": "3 Ga (2 at 2.53 and 1 at 2.70 Å), 2 Si at 2.53 Å and 4 Ba at 3.47 Å", "Ga1": "4 Pt at 2.53 Å, 4 Si at 3.18 Å and 4 Ba at 3.41 Å", "Ga2": "5 Pt (4 at 2.57 and 1 at 2.70 Å) and 4 Ba at 3.44 Å", "Si": "4 Pt at 2.53 Å, 4 Ga at 3.18 Å and 4 Ba at 3.41 Å"}, "lowest_mixture_of_other_formulas": [{"formula": "BaPt2Ga2", "space_group": "P2_1/c", "share_of_atoms": 0.75, "formation_energy_eV_per_atom": -0.92, "structure_is_from": "the Materials Project"}, {"formula": "BaPt2Si2", "space_group": "C2/c", "share_of_atoms": 0.25, "formation_energy_eV_per_atom": -1.036, "structure_is_by_analogy": true}], "energy_above_that_mixture_meV_per_atom": 86}, "structure": {"cell": {"a": 4.497, "c": 10.227}, "sites": [["Ba", "2g", 0, 0.5, 0.2489], ["Pt", "1a", 0, 0, 0], ["Pt", "1b", 0.5, 0.5, 0], ["Pt", "2g", 0, 0.5, 0.6145], ["Ga", "1c", 0.5, 0.5, 0.5], ["Ga", "2g", 0, 0.5, 0.8782], ["Si", "1d", 0, 0, 0.5]], "relaxed_in": "r²SCAN", "before_relaxation": {"source": "a calculated one from the Alexandria database", "space_group": "P-4m2", "cell": {"a": 4.546, "c": 10.258}, "sites": [["Ba", "2g", 0, 0.5, 0.2493], ["Pt", "1a", 0, 0, 0], ["Pt", "1b", 0.5, 0.5, 0], ["Pt", "2g", 0, 0.5, 0.6133], ["Ga", "1c", 0.5, 0.5, 0.5], ["Ga", "2g", 0, 0.5, 0.8777], ["Si", "1d", 0, 0, 0.5]]}}, "notes_on_the_results": {"notes": ["In a separate calculation of its elastic constants at 0 K, a strain lowered the structure's energy, so it came out mechanically unstable. These values are for it undistorted.", "No lower state came from starting with parallel or opposed spins."]}, "run_times": {"relaxation_and_ground_state": ["The learned potential PET-MAD, first guess at the structure, which DFT may not use (10 atoms): 18 s on 4 vCPUs (AMD EPYC).", "Our DFT code, r²SCAN single point, 12 runs (10 atoms): from 17 s (196 k-points, light settings) to 40 s (192 k-points, spin-polarised, light settings) on 4 vCPUs (AMD EPYC), summing to 5.6 min.", "Our DFT code, r²SCAN single point, 2 runs (20 atoms, spin-polarised, light settings): 24 s (98 k-points) and 32 s (128 k-points) on 16 vCPUs (AMD EPYC).", "Our DFT code, r²SCAN relaxation (10 atoms, 196 k-points, 5 steps): 11 s on 16 vCPUs (AMD EPYC).", "Our DFT code, r²SCAN single point with band energies (10 atoms, 216 k-points, bands at 121 k-points): 18 s on 16 vCPUs (AMD EPYC).", "Our DFT code, r²SCAN single point with density of states (10 atoms, 147 k-points, 1,176-point k-mesh for the density of states): 17 s on 16 vCPUs (AMD EPYC).", "Our DFT code, r²SCAN+SOC single point with density of states (10 atoms, 147 k-points, 1,176-point k-mesh for the density of states): 35 s on 16 vCPUs (AMD EPYC).", "Together these used 60 vCPU-minutes."]}}